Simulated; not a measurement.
{"series": "the C vacancy in a stack of SiO₂ on the polar faces of 4H-SiC, by its depth at interface 1, the Si face, (0001), of 4H-SiC under SiO₂", "what_changes": "its depth, and with it the local bonds and strain, and the potential of any built-in field, which in a glass is an accident of this small cell", "about": "These values are gathered from the members' own records, and the series may have further members that aren't given here. A pair of members is compared in the methods that have both. The methods disagree on it if two put it in opposite orders, each by more than any stated margin, and it's otherwise too close to tell if one is within that margin. Signs are counted likewise. A percentage is null where the mean size is within the margin. Agreement between methods doesn't show that they're right.", "quantities": [{"quantity": "the level +2/+1, in eV over the valence edge of 4H-SiC", "methods_and_checks": ["Plane-wave PAW DFT, with waves that fade out about a cutoff of 510 eV and end at 561, the one k-point (¼, ¼, ¼) and 0.01 eV of Gaussian smearing. The meta-GGA r²SCAN and the screened hybrid HSE06 each relaxed all the atoms, at a fixed lattice. Each cell is a periodic stack of 200 to 350 atoms or so, and a charge's images are corrected for in a model of layered dielectrics. Each charge has the lowest form that a search found near that site with the charge kept at the defect. Where a level lies outside the stack's gap, one of its charges is only metastable, and may lie several eV over a form that gives its carrier to the bands. A layer's band edges are calculated apart, in the same functional on a k-mesh, and lined up by the potential at its inner atoms. They are the bulk material's, and lack a thin layer's confinement, though a monolayer's are those of the lone sheet. A crystal's have r²SCAN's shift from spin–orbit coupling, which nothing else has, and a glass's lie in the tails of its bands. Against 10 measured levels of dangling bonds at Si and SiC under SiO₂, HSE06 was 0.58 eV off on average (28% of the gap). That failed our check, as it did no better between like cases than predicting no change. On Si its +1/0 levels were on average 0.31 eV too low (28%), and its 0/−1 levels 0.13 eV too high (12%). On SiC those of a C adatom over a second-layer C, which may not be the measured centre, were 2.01 eV too high (62%). On the hollow site, which was tried afterwards, its +1/0 level was 0.43 eV too low (13%), and its 0/−1 level 0.92 eV too high (28%). Against 46 measured levels of main-group defects in bulk crystals, placed in the middle of such stacks' channels, HSE06 gave a value for 43, and was 0.13 eV off on average (7% of the gap). That missed our marks, but beat predicting no change between like cases. Against 24 measured levels of transition metals placed likewise, HSE06 was 0.18 eV off on average (13% of the gap). That passed our check. Against 9 measured levels in insulators, which are less surely assigned, HSE06 gave a value for 7, and was 0.54 eV off on average (8% of the insulator's calculated gap), mostly too low. That missed our marks, but beat predicting no change between like cases. Against 36 measured valence offsets at insulators, HSE06 was 0.73 eV off on average (36% of their size), mostly too low. That missed our marks, but beat predicting no change between like cases. HSE06's isotropic hyperfine couplings were a median of 22% from 9 measured ones. That missed our marks, but beat predicting no change between like cases."], "members": [{"member": "6.4 Å into the 4H-SiC from interface 1, the Si face, (0001), of 4H-SiC under SiO₂ (at C102, which was bonded to four Si)", "HSE06": 1.55, "HISS": 1.91, "TASK": 1.29, "r²SCAN": 1.12}, {"member": "3.8 Å into the 4H-SiC from interface 1, the Si face, (0001), of 4H-SiC under SiO₂ (at C125, which was bonded to four Si)", "note": "In charge −2 the atoms ended in different forms in HSE06 and r²SCAN, so part of their difference is one of structure.", "HSE06": 1.39, "HISS": 1.73, "TASK": 1.14, "r²SCAN": 0.97}, {"member": "1.3 Å into the 4H-SiC from interface 1, the Si face, (0001), of 4H-SiC under SiO₂ (at C162, which was bonded to four Si)", "note": "In HSE06's charge +2 and +1 a neighbouring O has moved into the vacant site and left its own, which makes another defect. So a level between such a charge and another joins two different defects. In HSE06 these atoms have left their sites in the clean stack, by up to 2.1 Å: in charge 0, O238. The energies and levels of such a charge include that rearrangement. In charge 0 the atoms ended in different forms in HSE06 and r²SCAN, so part of their difference is one of structure.", "HSE06": 1.49, "HISS": 1.78, "TASK": 1.28, "r²SCAN": 1.05}], "agreement": {"margin": 0.05, "HISS against HSE06": {"on_each_member's_sign": {"agree": 3, "disagree": 0}, "on_each_pair's_order": {"agree": 2, "disagree": 0, "too_close_to_tell": 1}, "mean_difference": 0.33, "mean_absolute_difference_as_percent_of_the_mean_size": 22.3, "mean_absolute_difference_in_changes_between_members_as_percent_of_their_mean_size": 43.7}, "TASK against HSE06": {"on_each_member's_sign": {"agree": 3, "disagree": 0}, "on_each_pair's_order": {"agree": 2, "disagree": 0, "too_close_to_tell": 1}, "mean_difference": -0.24, "mean_absolute_difference_as_percent_of_the_mean_size": 16.3, "mean_absolute_difference_in_changes_between_members_as_percent_of_their_mean_size": 31.2}, "r²SCAN against HSE06": {"on_each_member's_sign": {"agree": 3, "disagree": 0}, "on_each_pair's_order": {"agree": 3, "disagree": 0}, "mean_difference": -0.43, "mean_absolute_difference_as_percent_of_the_mean_size": 29.1, "mean_absolute_difference_in_changes_between_members_as_percent_of_their_mean_size": 12.5}}}, {"quantity": "the level +1/0, in eV over the valence edge of 4H-SiC", "methods_and_checks": ["Plane-wave PAW DFT, with waves that fade out about a cutoff of 510 eV and end at 561, the one k-point (¼, ¼, ¼) and 0.01 eV of Gaussian smearing. The meta-GGA r²SCAN and the screened hybrid HSE06 each relaxed all the atoms, at a fixed lattice. Each cell is a periodic stack of 200 to 350 atoms or so, and a charge's images are corrected for in a model of layered dielectrics. Each charge has the lowest form that a search found near that site with the charge kept at the defect. Where a level lies outside the stack's gap, one of its charges is only metastable, and may lie several eV over a form that gives its carrier to the bands. A layer's band edges are calculated apart, in the same functional on a k-mesh, and lined up by the potential at its inner atoms. They are the bulk material's, and lack a thin layer's confinement, though a monolayer's are those of the lone sheet. A crystal's have r²SCAN's shift from spin–orbit coupling, which nothing else has, and a glass's lie in the tails of its bands. Against 10 measured levels of dangling bonds at Si and SiC under SiO₂, HSE06 was 0.58 eV off on average (28% of the gap). That failed our check, as it did no better between like cases than predicting no change. On Si its +1/0 levels were on average 0.31 eV too low (28%), and its 0/−1 levels 0.13 eV too high (12%). On SiC those of a C adatom over a second-layer C, which may not be the measured centre, were 2.01 eV too high (62%). On the hollow site, which was tried afterwards, its +1/0 level was 0.43 eV too low (13%), and its 0/−1 level 0.92 eV too high (28%). Against 46 measured levels of main-group defects in bulk crystals, placed in the middle of such stacks' channels, HSE06 gave a value for 43, and was 0.13 eV off on average (7% of the gap). That missed our marks, but beat predicting no change between like cases. Against 24 measured levels of transition metals placed likewise, HSE06 was 0.18 eV off on average (13% of the gap). That passed our check. Against 9 measured levels in insulators, which are less surely assigned, HSE06 gave a value for 7, and was 0.54 eV off on average (8% of the insulator's calculated gap), mostly too low. That missed our marks, but beat predicting no change between like cases. Against 36 measured valence offsets at insulators, HSE06 was 0.73 eV off on average (36% of their size), mostly too low. That missed our marks, but beat predicting no change between like cases. HSE06's isotropic hyperfine couplings were a median of 22% from 9 measured ones. That missed our marks, but beat predicting no change between like cases."], "members": [{"member": "6.4 Å into the 4H-SiC from interface 1, the Si face, (0001), of 4H-SiC under SiO₂ (at C102, which was bonded to four Si)", "HSE06": 1.62, "HISS": 1.98, "TASK": 1.38, "r²SCAN": 1.34}, {"member": "3.8 Å into the 4H-SiC from interface 1, the Si face, (0001), of 4H-SiC under SiO₂ (at C125, which was bonded to four Si)", "note": "In charge −2 the atoms ended in different forms in HSE06 and r²SCAN, so part of their difference is one of structure.", "HSE06": 1.59, "HISS": 1.96, "TASK": 1.41, "r²SCAN": 1.32}, {"member": "1.3 Å into the 4H-SiC from interface 1, the Si face, (0001), of 4H-SiC under SiO₂ (at C162, which was bonded to four Si)", "note": "In HSE06's charge +2 and +1 a neighbouring O has moved into the vacant site and left its own, which makes another defect. So a level between such a charge and another joins two different defects. In HSE06 these atoms have left their sites in the clean stack, by up to 2.1 Å: in charge 0, O238. The energies and levels of such a charge include that rearrangement. In charge 0 the atoms ended in different forms in HSE06 and r²SCAN, so part of their difference is one of structure.", "HSE06": 1.55, "HISS": 1.92, "TASK": 1.35, "r²SCAN": 1.23}], "agreement": {"margin": 0.05, "HISS against HSE06": {"on_each_member's_sign": {"agree": 3, "disagree": 0}, "on_each_pair's_order": {"agree": 1, "disagree": 0, "too_close_to_tell": 2}, "mean_difference": 0.367, "mean_absolute_difference_as_percent_of_the_mean_size": 23.1, "mean_absolute_difference_in_changes_between_members_as_percent_of_their_mean_size": null}, "TASK against HSE06": {"on_each_member's_sign": {"agree": 3, "disagree": 0}, "on_each_pair's_order": {"agree": 0, "disagree": 0, "too_close_to_tell": 3}, "mean_difference": -0.207, "mean_absolute_difference_as_percent_of_the_mean_size": 13.0, "mean_absolute_difference_in_changes_between_members_as_percent_of_their_mean_size": null}, "r²SCAN against HSE06": {"on_each_member's_sign": {"agree": 3, "disagree": 0}, "on_each_pair's_order": {"agree": 1, "disagree": 0, "too_close_to_tell": 2}, "mean_difference": -0.29, "mean_absolute_difference_as_percent_of_the_mean_size": 18.3, "mean_absolute_difference_in_changes_between_members_as_percent_of_their_mean_size": null}}}, {"quantity": "the level 0/−1, in eV over the valence edge of 4H-SiC", "methods_and_checks": ["Plane-wave PAW DFT, with waves that fade out about a cutoff of 510 eV and end at 561, the one k-point (¼, ¼, ¼) and 0.01 eV of Gaussian smearing. The meta-GGA r²SCAN and the screened hybrid HSE06 each relaxed all the atoms, at a fixed lattice. Each cell is a periodic stack of 200 to 350 atoms or so, and a charge's images are corrected for in a model of layered dielectrics. Each charge has the lowest form that a search found near that site with the charge kept at the defect. Where a level lies outside the stack's gap, one of its charges is only metastable, and may lie several eV over a form that gives its carrier to the bands. A layer's band edges are calculated apart, in the same functional on a k-mesh, and lined up by the potential at its inner atoms. They are the bulk material's, and lack a thin layer's confinement, though a monolayer's are those of the lone sheet. A crystal's have r²SCAN's shift from spin–orbit coupling, which nothing else has, and a glass's lie in the tails of its bands. Against 10 measured levels of dangling bonds at Si and SiC under SiO₂, HSE06 was 0.58 eV off on average (28% of the gap). That failed our check, as it did no better between like cases than predicting no change. On Si its +1/0 levels were on average 0.31 eV too low (28%), and its 0/−1 levels 0.13 eV too high (12%). On SiC those of a C adatom over a second-layer C, which may not be the measured centre, were 2.01 eV too high (62%). On the hollow site, which was tried afterwards, its +1/0 level was 0.43 eV too low (13%), and its 0/−1 level 0.92 eV too high (28%). Against 46 measured levels of main-group defects in bulk crystals, placed in the middle of such stacks' channels, HSE06 gave a value for 43, and was 0.13 eV off on average (7% of the gap). That missed our marks, but beat predicting no change between like cases. Against 24 measured levels of transition metals placed likewise, HSE06 was 0.18 eV off on average (13% of the gap). That passed our check. Against 9 measured levels in insulators, which are less surely assigned, HSE06 gave a value for 7, and was 0.54 eV off on average (8% of the insulator's calculated gap), mostly too low. That missed our marks, but beat predicting no change between like cases. Against 36 measured valence offsets at insulators, HSE06 was 0.73 eV off on average (36% of their size), mostly too low. That missed our marks, but beat predicting no change between like cases. HSE06's isotropic hyperfine couplings were a median of 22% from 9 measured ones. That missed our marks, but beat predicting no change between like cases."], "members": [{"member": "6.4 Å into the 4H-SiC from interface 1, the Si face, (0001), of 4H-SiC under SiO₂ (at C102, which was bonded to four Si)", "HSE06": 2.7, "HISS": 3.12, "TASK": 2.44, "r²SCAN": 2.22}, {"member": "3.8 Å into the 4H-SiC from interface 1, the Si face, (0001), of 4H-SiC under SiO₂ (at C125, which was bonded to four Si)", "note": "In charge −2 the atoms ended in different forms in HSE06 and r²SCAN, so part of their difference is one of structure.", "HSE06": 2.58, "HISS": 3.03, "TASK": 2.24, "r²SCAN": 2.09}, {"member": "1.3 Å into the 4H-SiC from interface 1, the Si face, (0001), of 4H-SiC under SiO₂ (at C162, which was bonded to four Si)", "note": "In HSE06 these two charges are never the lowest together. In HSE06's charge +2 and +1 a neighbouring O has moved into the vacant site and left its own, which makes another defect. So a level between such a charge and another joins two different defects. In HSE06 these atoms have left their sites in the clean stack, by up to 2.1 Å: in charge 0, O238. The energies and levels of such a charge include that rearrangement. In charge 0 the atoms ended in different forms in HSE06 and r²SCAN, so part of their difference is one of structure.", "HSE06": 2.88, "HISS": 3.43, "TASK": 2.38, "r²SCAN": 2.36}], "agreement": {"margin": 0.05, "HISS against HSE06": {"on_each_member's_sign": {"agree": 3, "disagree": 0}, "on_each_pair's_order": {"agree": 3, "disagree": 0}, "mean_difference": 0.473, "mean_absolute_difference_as_percent_of_the_mean_size": 17.4, "mean_absolute_difference_in_changes_between_members_as_percent_of_their_mean_size": 43.3}, "TASK against HSE06": {"on_each_member's_sign": {"agree": 3, "disagree": 0}, "on_each_pair's_order": {"agree": 2, "disagree": 1}, "mean_difference": -0.367, "mean_absolute_difference_as_percent_of_the_mean_size": 13.5, "mean_absolute_difference_in_changes_between_members_as_percent_of_their_mean_size": 80.0}, "r²SCAN against HSE06": {"on_each_member's_sign": {"agree": 3, "disagree": 0}, "on_each_pair's_order": {"agree": 3, "disagree": 0}, "mean_difference": -0.497, "mean_absolute_difference_as_percent_of_the_mean_size": 18.3, "mean_absolute_difference_in_changes_between_members_as_percent_of_their_mean_size": 13.3}}}, {"quantity": "the level −1/−2, in eV over the valence edge of 4H-SiC", "methods_and_checks": ["Plane-wave PAW DFT, with waves that fade out about a cutoff of 510 eV and end at 561, the one k-point (¼, ¼, ¼) and 0.01 eV of Gaussian smearing. The meta-GGA r²SCAN and the screened hybrid HSE06 each relaxed all the atoms, at a fixed lattice. Each cell is a periodic stack of 200 to 350 atoms or so, and a charge's images are corrected for in a model of layered dielectrics. Each charge has the lowest form that a search found near that site with the charge kept at the defect. Where a level lies outside the stack's gap, one of its charges is only metastable, and may lie several eV over a form that gives its carrier to the bands. A layer's band edges are calculated apart, in the same functional on a k-mesh, and lined up by the potential at its inner atoms. They are the bulk material's, and lack a thin layer's confinement, though a monolayer's are those of the lone sheet. A crystal's have r²SCAN's shift from spin–orbit coupling, which nothing else has, and a glass's lie in the tails of its bands. Against 10 measured levels of dangling bonds at Si and SiC under SiO₂, HSE06 was 0.58 eV off on average (28% of the gap). That failed our check, as it did no better between like cases than predicting no change. On Si its +1/0 levels were on average 0.31 eV too low (28%), and its 0/−1 levels 0.13 eV too high (12%). On SiC those of a C adatom over a second-layer C, which may not be the measured centre, were 2.01 eV too high (62%). On the hollow site, which was tried afterwards, its +1/0 level was 0.43 eV too low (13%), and its 0/−1 level 0.92 eV too high (28%). Against 46 measured levels of main-group defects in bulk crystals, placed in the middle of such stacks' channels, HSE06 gave a value for 43, and was 0.13 eV off on average (7% of the gap). That missed our marks, but beat predicting no change between like cases. Against 24 measured levels of transition metals placed likewise, HSE06 was 0.18 eV off on average (13% of the gap). That passed our check. Against 9 measured levels in insulators, which are less surely assigned, HSE06 gave a value for 7, and was 0.54 eV off on average (8% of the insulator's calculated gap), mostly too low. That missed our marks, but beat predicting no change between like cases. Against 36 measured valence offsets at insulators, HSE06 was 0.73 eV off on average (36% of their size), mostly too low. That missed our marks, but beat predicting no change between like cases. HSE06's isotropic hyperfine couplings were a median of 22% from 9 measured ones. That missed our marks, but beat predicting no change between like cases."], "members": [{"member": "6.4 Å into the 4H-SiC from interface 1, the Si face, (0001), of 4H-SiC under SiO₂ (at C102, which was bonded to four Si)", "HSE06": 2.76, "HISS": 3.18, "TASK": 2.39, "r²SCAN": 2.35}, {"member": "3.8 Å into the 4H-SiC from interface 1, the Si face, (0001), of 4H-SiC under SiO₂ (at C125, which was bonded to four Si)", "note": "In charge −2 the atoms ended in different forms in HSE06 and r²SCAN, so part of their difference is one of structure.", "HSE06": 2.63, "HISS": 3.03, "TASK": 2.26, "r²SCAN": 2.21}, {"member": "1.3 Å into the 4H-SiC from interface 1, the Si face, (0001), of 4H-SiC under SiO₂ (at C162, which was bonded to four Si)", "note": "In HSE06 these two charges are never the lowest together. In HSE06's charge +2 and +1 a neighbouring O has moved into the vacant site and left its own, which makes another defect. So a level between such a charge and another joins two different defects. In HSE06 these atoms have left their sites in the clean stack, by up to 2.1 Å: in charge 0, O238. The energies and levels of such a charge include that rearrangement. In charge 0 the atoms ended in different forms in HSE06 and r²SCAN, so part of their difference is one of structure.", "HSE06": 2.72, "HISS": 3.09, "TASK": 2.44, "r²SCAN": 2.34}], "agreement": {"margin": 0.05, "HISS against HSE06": {"on_each_member's_sign": {"agree": 3, "disagree": 0}, "on_each_pair's_order": {"agree": 2, "disagree": 0, "too_close_to_tell": 1}, "mean_difference": 0.397, "mean_absolute_difference_as_percent_of_the_mean_size": 14.7, "mean_absolute_difference_in_changes_between_members_as_percent_of_their_mean_size": 38.5}, "TASK against HSE06": {"on_each_member's_sign": {"agree": 3, "disagree": 0}, "on_each_pair's_order": {"agree": 2, "disagree": 0, "too_close_to_tell": 1}, "mean_difference": -0.34, "mean_absolute_difference_as_percent_of_the_mean_size": 12.6, "mean_absolute_difference_in_changes_between_members_as_percent_of_their_mean_size": 69.2}, "r²SCAN against HSE06": {"on_each_member's_sign": {"agree": 3, "disagree": 0}, "on_each_pair's_order": {"agree": 2, "disagree": 0, "too_close_to_tell": 1}, "mean_difference": -0.403, "mean_absolute_difference_as_percent_of_the_mean_size": 14.9, "mean_absolute_difference_in_changes_between_members_as_percent_of_their_mean_size": 30.8}}}, {"quantity": "the formation energy of charge +2, in eV, with atoms exchanged with their elements and the Fermi level at the valence edge of 4H-SiC", "methods_and_checks": ["Plane-wave PAW DFT, with waves that fade out about a cutoff of 510 eV and end at 561, the one k-point (¼, ¼, ¼) and 0.01 eV of Gaussian smearing. The meta-GGA r²SCAN and the screened hybrid HSE06 each relaxed all the atoms, at a fixed lattice. Each cell is a periodic stack of 200 to 350 atoms or so, and a charge's images are corrected for in a model of layered dielectrics. Each charge has the lowest form that a search found near that site with the charge kept at the defect. Where a level lies outside the stack's gap, one of its charges is only metastable, and may lie several eV over a form that gives its carrier to the bands. A layer's band edges are calculated apart, in the same functional on a k-mesh, and lined up by the potential at its inner atoms. They are the bulk material's, and lack a thin layer's confinement, though a monolayer's are those of the lone sheet. A crystal's have r²SCAN's shift from spin–orbit coupling, which nothing else has, and a glass's lie in the tails of its bands. Against 10 measured levels of dangling bonds at Si and SiC under SiO₂, HSE06 was 0.58 eV off on average (28% of the gap). That failed our check, as it did no better between like cases than predicting no change. On Si its +1/0 levels were on average 0.31 eV too low (28%), and its 0/−1 levels 0.13 eV too high (12%). On SiC those of a C adatom over a second-layer C, which may not be the measured centre, were 2.01 eV too high (62%). On the hollow site, which was tried afterwards, its +1/0 level was 0.43 eV too low (13%), and its 0/−1 level 0.92 eV too high (28%). Against 46 measured levels of main-group defects in bulk crystals, placed in the middle of such stacks' channels, HSE06 gave a value for 43, and was 0.13 eV off on average (7% of the gap). That missed our marks, but beat predicting no change between like cases. Against 24 measured levels of transition metals placed likewise, HSE06 was 0.18 eV off on average (13% of the gap). That passed our check. Against 9 measured levels in insulators, which are less surely assigned, HSE06 gave a value for 7, and was 0.54 eV off on average (8% of the insulator's calculated gap), mostly too low. That missed our marks, but beat predicting no change between like cases. Against 36 measured valence offsets at insulators, HSE06 was 0.73 eV off on average (36% of their size), mostly too low. That missed our marks, but beat predicting no change between like cases. HSE06's isotropic hyperfine couplings were a median of 22% from 9 measured ones. That missed our marks, but beat predicting no change between like cases."], "members": [{"member": "6.4 Å into the 4H-SiC from interface 1, the Si face, (0001), of 4H-SiC under SiO₂ (at C102, which was bonded to four Si)", "HSE06": 1.61, "HISS": 1.4, "r²SCAN": 2.37}, {"member": "3.8 Å into the 4H-SiC from interface 1, the Si face, (0001), of 4H-SiC under SiO₂ (at C125, which was bonded to four Si)", "note": "In charge −2 the atoms ended in different forms in HSE06 and r²SCAN, so part of their difference is one of structure.", "HSE06": 1.78, "HISS": 1.56, "r²SCAN": 2.52}, {"member": "1.3 Å into the 4H-SiC from interface 1, the Si face, (0001), of 4H-SiC under SiO₂ (at C162, which was bonded to four Si)", "note": "In HSE06's charge +2 and +1 a neighbouring O has moved into the vacant site and left its own, which makes another defect. So a level between such a charge and another joins two different defects. In HSE06 these atoms have left their sites in the clean stack, by up to 2.1 Å: in charge 0, O238. The energies and levels of such a charge include that rearrangement. In charge 0 the atoms ended in different forms in HSE06 and r²SCAN, so part of their difference is one of structure.", "HSE06": 1.53, "HISS": 1.24, "r²SCAN": 2.33}], "agreement": {"margin": 0.05, "all methods": {"on_each_member's_sign": {"agree": 3, "disagree": 0}, "on_each_pair's_order": {"agree": 2, "disagree": 0, "too_close_to_tell": 1}}, "HISS against HSE06": {"on_each_member's_sign": {"agree": 3, "disagree": 0}, "on_each_pair's_order": {"agree": 3, "disagree": 0}, "mean_difference": -0.24, "mean_absolute_difference_as_percent_of_the_mean_size": 14.6, "mean_absolute_difference_in_changes_between_members_as_percent_of_their_mean_size": 32.0}, "r²SCAN against HSE06": {"on_each_member's_sign": {"agree": 3, "disagree": 0}, "on_each_pair's_order": {"agree": 2, "disagree": 0, "too_close_to_tell": 1}, "mean_difference": 0.767, "mean_absolute_difference_as_percent_of_the_mean_size": 46.7, "mean_absolute_difference_in_changes_between_members_as_percent_of_their_mean_size": 24.0}}}, {"quantity": "the formation energy of charge +1, in eV, with atoms exchanged with their elements and the Fermi level at the valence edge of 4H-SiC", "methods_and_checks": ["Plane-wave PAW DFT, with waves that fade out about a cutoff of 510 eV and end at 561, the one k-point (¼, ¼, ¼) and 0.01 eV of Gaussian smearing. The meta-GGA r²SCAN and the screened hybrid HSE06 each relaxed all the atoms, at a fixed lattice. Each cell is a periodic stack of 200 to 350 atoms or so, and a charge's images are corrected for in a model of layered dielectrics. Each charge has the lowest form that a search found near that site with the charge kept at the defect. Where a level lies outside the stack's gap, one of its charges is only metastable, and may lie several eV over a form that gives its carrier to the bands. A layer's band edges are calculated apart, in the same functional on a k-mesh, and lined up by the potential at its inner atoms. They are the bulk material's, and lack a thin layer's confinement, though a monolayer's are those of the lone sheet. A crystal's have r²SCAN's shift from spin–orbit coupling, which nothing else has, and a glass's lie in the tails of its bands. Against 10 measured levels of dangling bonds at Si and SiC under SiO₂, HSE06 was 0.58 eV off on average (28% of the gap). That failed our check, as it did no better between like cases than predicting no change. On Si its +1/0 levels were on average 0.31 eV too low (28%), and its 0/−1 levels 0.13 eV too high (12%). On SiC those of a C adatom over a second-layer C, which may not be the measured centre, were 2.01 eV too high (62%). On the hollow site, which was tried afterwards, its +1/0 level was 0.43 eV too low (13%), and its 0/−1 level 0.92 eV too high (28%). Against 46 measured levels of main-group defects in bulk crystals, placed in the middle of such stacks' channels, HSE06 gave a value for 43, and was 0.13 eV off on average (7% of the gap). That missed our marks, but beat predicting no change between like cases. Against 24 measured levels of transition metals placed likewise, HSE06 was 0.18 eV off on average (13% of the gap). That passed our check. Against 9 measured levels in insulators, which are less surely assigned, HSE06 gave a value for 7, and was 0.54 eV off on average (8% of the insulator's calculated gap), mostly too low. That missed our marks, but beat predicting no change between like cases. Against 36 measured valence offsets at insulators, HSE06 was 0.73 eV off on average (36% of their size), mostly too low. That missed our marks, but beat predicting no change between like cases. HSE06's isotropic hyperfine couplings were a median of 22% from 9 measured ones. That missed our marks, but beat predicting no change between like cases."], "members": [{"member": "6.4 Å into the 4H-SiC from interface 1, the Si face, (0001), of 4H-SiC under SiO₂ (at C102, which was bonded to four Si)", "HSE06": 3.16, "HISS": 3.31, "r²SCAN": 3.48}, {"member": "3.8 Å into the 4H-SiC from interface 1, the Si face, (0001), of 4H-SiC under SiO₂ (at C125, which was bonded to four Si)", "note": "In charge −2 the atoms ended in different forms in HSE06 and r²SCAN, so part of their difference is one of structure.", "HSE06": 3.17, "HISS": 3.29, "r²SCAN": 3.49}, {"member": "1.3 Å into the 4H-SiC from interface 1, the Si face, (0001), of 4H-SiC under SiO₂ (at C162, which was bonded to four Si)", "note": "In HSE06's charge +2 and +1 a neighbouring O has moved into the vacant site and left its own, which makes another defect. So a level between such a charge and another joins two different defects. In HSE06 these atoms have left their sites in the clean stack, by up to 2.1 Å: in charge 0, O238. The energies and levels of such a charge include that rearrangement. In charge 0 the atoms ended in different forms in HSE06 and r²SCAN, so part of their difference is one of structure.", "HSE06": 3.02, "HISS": 3.01, "r²SCAN": 3.38}], "agreement": {"margin": 0.05, "all methods": {"on_each_member's_sign": {"agree": 3, "disagree": 0}, "on_each_pair's_order": {"agree": 2, "disagree": 0, "too_close_to_tell": 1}}, "HISS against HSE06": {"on_each_member's_sign": {"agree": 3, "disagree": 0}, "on_each_pair's_order": {"agree": 2, "disagree": 0, "too_close_to_tell": 1}, "mean_difference": 0.0867, "mean_absolute_difference_as_percent_of_the_mean_size": 3.0, "mean_absolute_difference_in_changes_between_members_as_percent_of_their_mean_size": 106.7}, "r²SCAN against HSE06": {"on_each_member's_sign": {"agree": 3, "disagree": 0}, "on_each_pair's_order": {"agree": 2, "disagree": 0, "too_close_to_tell": 1}, "mean_difference": 0.333, "mean_absolute_difference_as_percent_of_the_mean_size": 10.7, "mean_absolute_difference_in_changes_between_members_as_percent_of_their_mean_size": 26.7}}}, {"quantity": "the formation energy of charge 0, in eV, with atoms exchanged with their elements", "methods_and_checks": ["Plane-wave PAW DFT, with waves that fade out about a cutoff of 510 eV and end at 561, the one k-point (¼, ¼, ¼) and 0.01 eV of Gaussian smearing. The meta-GGA r²SCAN and the screened hybrid HSE06 each relaxed all the atoms, at a fixed lattice. Each cell is a periodic stack of 200 to 350 atoms or so, and a charge's images are corrected for in a model of layered dielectrics. Each charge has the lowest form that a search found near that site with the charge kept at the defect. Where a level lies outside the stack's gap, one of its charges is only metastable, and may lie several eV over a form that gives its carrier to the bands. A layer's band edges are calculated apart, in the same functional on a k-mesh, and lined up by the potential at its inner atoms. They are the bulk material's, and lack a thin layer's confinement, though a monolayer's are those of the lone sheet. A crystal's have r²SCAN's shift from spin–orbit coupling, which nothing else has, and a glass's lie in the tails of its bands. Against 10 measured levels of dangling bonds at Si and SiC under SiO₂, HSE06 was 0.58 eV off on average (28% of the gap). That failed our check, as it did no better between like cases than predicting no change. On Si its +1/0 levels were on average 0.31 eV too low (28%), and its 0/−1 levels 0.13 eV too high (12%). On SiC those of a C adatom over a second-layer C, which may not be the measured centre, were 2.01 eV too high (62%). On the hollow site, which was tried afterwards, its +1/0 level was 0.43 eV too low (13%), and its 0/−1 level 0.92 eV too high (28%). Against 46 measured levels of main-group defects in bulk crystals, placed in the middle of such stacks' channels, HSE06 gave a value for 43, and was 0.13 eV off on average (7% of the gap). That missed our marks, but beat predicting no change between like cases. Against 24 measured levels of transition metals placed likewise, HSE06 was 0.18 eV off on average (13% of the gap). That passed our check. Against 9 measured levels in insulators, which are less surely assigned, HSE06 gave a value for 7, and was 0.54 eV off on average (8% of the insulator's calculated gap), mostly too low. That missed our marks, but beat predicting no change between like cases. Against 36 measured valence offsets at insulators, HSE06 was 0.73 eV off on average (36% of their size), mostly too low. That missed our marks, but beat predicting no change between like cases. HSE06's isotropic hyperfine couplings were a median of 22% from 9 measured ones. That missed our marks, but beat predicting no change between like cases."], "members": [{"member": "6.4 Å into the 4H-SiC from interface 1, the Si face, (0001), of 4H-SiC under SiO₂ (at C102, which was bonded to four Si)", "HSE06": 4.77, "HISS": 5.28, "r²SCAN": 4.82}, {"member": "3.8 Å into the 4H-SiC from interface 1, the Si face, (0001), of 4H-SiC under SiO₂ (at C125, which was bonded to four Si)", "note": "In charge −2 the atoms ended in different forms in HSE06 and r²SCAN, so part of their difference is one of structure.", "HSE06": 4.76, "HISS": 5.24, "r²SCAN": 4.81}, {"member": "1.3 Å into the 4H-SiC from interface 1, the Si face, (0001), of 4H-SiC under SiO₂ (at C162, which was bonded to four Si)", "note": "In HSE06's charge +2 and +1 a neighbouring O has moved into the vacant site and left its own, which makes another defect. So a level between such a charge and another joins two different defects. In HSE06 these atoms have left their sites in the clean stack, by up to 2.1 Å: in charge 0, O238. The energies and levels of such a charge include that rearrangement. In charge 0 the atoms ended in different forms in HSE06 and r²SCAN, so part of their difference is one of structure.", "HSE06": 4.57, "HISS": 4.93, "r²SCAN": 4.61}], "agreement": {"margin": 0.05, "all methods": {"on_each_member's_sign": {"agree": 3, "disagree": 0}, "on_each_pair's_order": {"agree": 2, "disagree": 0, "too_close_to_tell": 1}}, "HISS against HSE06": {"on_each_member's_sign": {"agree": 3, "disagree": 0}, "on_each_pair's_order": {"agree": 2, "disagree": 0, "too_close_to_tell": 1}, "mean_difference": 0.45, "mean_absolute_difference_as_percent_of_the_mean_size": 9.6, "mean_absolute_difference_in_changes_between_members_as_percent_of_their_mean_size": 75.0}, "r²SCAN against HSE06": {"on_each_member's_sign": {"agree": 3, "disagree": 0}, "on_each_pair's_order": {"agree": 2, "disagree": 0, "too_close_to_tell": 1}, "mean_difference": 0.0467, "mean_absolute_difference_as_percent_of_the_mean_size": 1.0, "mean_absolute_difference_in_changes_between_members_as_percent_of_their_mean_size": 5.0}}}, {"quantity": "the formation energy of charge −1, in eV, with atoms exchanged with their elements and the Fermi level at the valence edge of 4H-SiC", "methods_and_checks": ["Plane-wave PAW DFT, with waves that fade out about a cutoff of 510 eV and end at 561, the one k-point (¼, ¼, ¼) and 0.01 eV of Gaussian smearing. The meta-GGA r²SCAN and the screened hybrid HSE06 each relaxed all the atoms, at a fixed lattice. Each cell is a periodic stack of 200 to 350 atoms or so, and a charge's images are corrected for in a model of layered dielectrics. Each charge has the lowest form that a search found near that site with the charge kept at the defect. Where a level lies outside the stack's gap, one of its charges is only metastable, and may lie several eV over a form that gives its carrier to the bands. A layer's band edges are calculated apart, in the same functional on a k-mesh, and lined up by the potential at its inner atoms. They are the bulk material's, and lack a thin layer's confinement, though a monolayer's are those of the lone sheet. A crystal's have r²SCAN's shift from spin–orbit coupling, which nothing else has, and a glass's lie in the tails of its bands. Against 10 measured levels of dangling bonds at Si and SiC under SiO₂, HSE06 was 0.58 eV off on average (28% of the gap). That failed our check, as it did no better between like cases than predicting no change. On Si its +1/0 levels were on average 0.31 eV too low (28%), and its 0/−1 levels 0.13 eV too high (12%). On SiC those of a C adatom over a second-layer C, which may not be the measured centre, were 2.01 eV too high (62%). On the hollow site, which was tried afterwards, its +1/0 level was 0.43 eV too low (13%), and its 0/−1 level 0.92 eV too high (28%). Against 46 measured levels of main-group defects in bulk crystals, placed in the middle of such stacks' channels, HSE06 gave a value for 43, and was 0.13 eV off on average (7% of the gap). That missed our marks, but beat predicting no change between like cases. Against 24 measured levels of transition metals placed likewise, HSE06 was 0.18 eV off on average (13% of the gap). That passed our check. Against 9 measured levels in insulators, which are less surely assigned, HSE06 gave a value for 7, and was 0.54 eV off on average (8% of the insulator's calculated gap), mostly too low. That missed our marks, but beat predicting no change between like cases. Against 36 measured valence offsets at insulators, HSE06 was 0.73 eV off on average (36% of their size), mostly too low. That missed our marks, but beat predicting no change between like cases. HSE06's isotropic hyperfine couplings were a median of 22% from 9 measured ones. That missed our marks, but beat predicting no change between like cases."], "members": [{"member": "6.4 Å into the 4H-SiC from interface 1, the Si face, (0001), of 4H-SiC under SiO₂ (at C102, which was bonded to four Si)", "HSE06": 7.47, "HISS": 8.4, "r²SCAN": 7.04}, {"member": "3.8 Å into the 4H-SiC from interface 1, the Si face, (0001), of 4H-SiC under SiO₂ (at C125, which was bonded to four Si)", "note": "In charge −2 the atoms ended in different forms in HSE06 and r²SCAN, so part of their difference is one of structure.", "HSE06": 7.34, "HISS": 8.27, "r²SCAN": 6.9}, {"member": "1.3 Å into the 4H-SiC from interface 1, the Si face, (0001), of 4H-SiC under SiO₂ (at C162, which was bonded to four Si)", "note": "In HSE06's charge +2 and +1 a neighbouring O has moved into the vacant site and left its own, which makes another defect. So a level between such a charge and another joins two different defects. In HSE06 these atoms have left their sites in the clean stack, by up to 2.1 Å: in charge 0, O238. The energies and levels of such a charge include that rearrangement. In charge 0 the atoms ended in different forms in HSE06 and r²SCAN, so part of their difference is one of structure.", "HSE06": 7.45, "HISS": 8.37, "r²SCAN": 6.98}], "agreement": {"margin": 0.05, "all methods": {"on_each_member's_sign": {"agree": 3, "disagree": 0}, "on_each_pair's_order": {"agree": 2, "disagree": 0, "too_close_to_tell": 1}}, "HISS against HSE06": {"on_each_member's_sign": {"agree": 3, "disagree": 0}, "on_each_pair's_order": {"agree": 2, "disagree": 0, "too_close_to_tell": 1}, "mean_difference": 0.927, "mean_absolute_difference_as_percent_of_the_mean_size": 12.5, "mean_absolute_difference_in_changes_between_members_as_percent_of_their_mean_size": 7.7}, "r²SCAN against HSE06": {"on_each_member's_sign": {"agree": 3, "disagree": 0}, "on_each_pair's_order": {"agree": 2, "disagree": 0, "too_close_to_tell": 1}, "mean_difference": -0.447, "mean_absolute_difference_as_percent_of_the_mean_size": 6.0, "mean_absolute_difference_in_changes_between_members_as_percent_of_their_mean_size": 30.8}}}, {"quantity": "the formation energy of charge −2, in eV, with atoms exchanged with their elements and the Fermi level at the valence edge of 4H-SiC", "methods_and_checks": ["Plane-wave PAW DFT, with waves that fade out about a cutoff of 510 eV and end at 561, the one k-point (¼, ¼, ¼) and 0.01 eV of Gaussian smearing. The meta-GGA r²SCAN and the screened hybrid HSE06 each relaxed all the atoms, at a fixed lattice. Each cell is a periodic stack of 200 to 350 atoms or so, and a charge's images are corrected for in a model of layered dielectrics. Each charge has the lowest form that a search found near that site with the charge kept at the defect. Where a level lies outside the stack's gap, one of its charges is only metastable, and may lie several eV over a form that gives its carrier to the bands. A layer's band edges are calculated apart, in the same functional on a k-mesh, and lined up by the potential at its inner atoms. They are the bulk material's, and lack a thin layer's confinement, though a monolayer's are those of the lone sheet. A crystal's have r²SCAN's shift from spin–orbit coupling, which nothing else has, and a glass's lie in the tails of its bands. Against 10 measured levels of dangling bonds at Si and SiC under SiO₂, HSE06 was 0.58 eV off on average (28% of the gap). That failed our check, as it did no better between like cases than predicting no change. On Si its +1/0 levels were on average 0.31 eV too low (28%), and its 0/−1 levels 0.13 eV too high (12%). On SiC those of a C adatom over a second-layer C, which may not be the measured centre, were 2.01 eV too high (62%). On the hollow site, which was tried afterwards, its +1/0 level was 0.43 eV too low (13%), and its 0/−1 level 0.92 eV too high (28%). Against 46 measured levels of main-group defects in bulk crystals, placed in the middle of such stacks' channels, HSE06 gave a value for 43, and was 0.13 eV off on average (7% of the gap). That missed our marks, but beat predicting no change between like cases. Against 24 measured levels of transition metals placed likewise, HSE06 was 0.18 eV off on average (13% of the gap). That passed our check. Against 9 measured levels in insulators, which are less surely assigned, HSE06 gave a value for 7, and was 0.54 eV off on average (8% of the insulator's calculated gap), mostly too low. That missed our marks, but beat predicting no change between like cases. Against 36 measured valence offsets at insulators, HSE06 was 0.73 eV off on average (36% of their size), mostly too low. That missed our marks, but beat predicting no change between like cases. HSE06's isotropic hyperfine couplings were a median of 22% from 9 measured ones. That missed our marks, but beat predicting no change between like cases."], "members": [{"member": "6.4 Å into the 4H-SiC from interface 1, the Si face, (0001), of 4H-SiC under SiO₂ (at C102, which was bonded to four Si)", "HSE06": 10.23, "HISS": 11.58, "r²SCAN": 9.39}, {"member": "3.8 Å into the 4H-SiC from interface 1, the Si face, (0001), of 4H-SiC under SiO₂ (at C125, which was bonded to four Si)", "note": "In charge −2 the atoms ended in different forms in HSE06 and r²SCAN, so part of their difference is one of structure.", "HSE06": 9.97, "HISS": 11.3, "r²SCAN": 9.11}, {"member": "1.3 Å into the 4H-SiC from interface 1, the Si face, (0001), of 4H-SiC under SiO₂ (at C162, which was bonded to four Si)", "note": "In HSE06's charge +2 and +1 a neighbouring O has moved into the vacant site and left its own, which makes another defect. So a level between such a charge and another joins two different defects. In HSE06 these atoms have left their sites in the clean stack, by up to 2.1 Å: in charge 0, O238. The energies and levels of such a charge include that rearrangement. In charge 0 the atoms ended in different forms in HSE06 and r²SCAN, so part of their difference is one of structure.", "HSE06": 10.16, "HISS": 11.46, "r²SCAN": 9.32}], "agreement": {"margin": 0.05, "all methods": {"on_each_member's_sign": {"agree": 3, "disagree": 0}, "on_each_pair's_order": {"agree": 3, "disagree": 0}}, "HISS against HSE06": {"on_each_member's_sign": {"agree": 3, "disagree": 0}, "on_each_pair's_order": {"agree": 3, "disagree": 0}, "mean_difference": 1.33, "mean_absolute_difference_as_percent_of_the_mean_size": 13.1, "mean_absolute_difference_in_changes_between_members_as_percent_of_their_mean_size": 19.2}, "r²SCAN against HSE06": {"on_each_member's_sign": {"agree": 3, "disagree": 0}, "on_each_pair's_order": {"agree": 3, "disagree": 0}, "mean_difference": -0.847, "mean_absolute_difference_as_percent_of_the_mean_size": 8.4, "mean_absolute_difference_in_changes_between_members_as_percent_of_their_mean_size": 7.7}}}]}